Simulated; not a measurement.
{"formula": "TiNi3", "space_group": "P6_3/mmc", "property": "relaxed structure and ground state", "method": {"name": "revPBE+D3", "program": "dft", "in_general": "The crystal is relaxed with density functional theory in a plane-wave PAW code, using revPBE+D3, with spin. That is revPBE, a GGA functional, with the D3(BJ) correction for dispersion forces. DFT starts from a learned potential's guess (PET-MAD or PET-OMat) where that lies near the starting structure, and from the starting structure too where the guess goes far. A few collinear magnetic orders are tried wherever a moment survives, and the relaxation keeps the starting symmetry unless such an order lowers it. All this is at 0 K, for perfectly ordered crystals, without zero-point energy, spin–orbit coupling or a Hubbard U."}, "structure": {"cell": {"a": 5.013, "c": 8.181}, "sites": [["Ti", "2a", 0, 0, 0], ["Ti", "2c", "1/3", "2/3", 0.25], ["Ni", "6g", 0.5, 0, 0], ["Ni", "6h", 0.8286, 0.6572, 0.25]], "relaxed_in": "revPBE+D3", "starting_structure": "a measured one from the Crystallography Open Database", "before_relaxation": {"space_group": "P6_3/mmc", "cell": {"a": 5.096, "c": 8.304}, "sites": [["Ti", "2a", 0, 0, 0], ["Ti", "2c", "1/3", "2/3", 0.25], ["Ni", "6g", 0.5, 0, 0], ["Ni", "6h", 0.8334, 0.6668, 0.25]]}}, "values": {"volume_Å3_per_atom": 11.13, "density_g_per_cm3": 8.35, "formation_energy_eV_per_atom": -0.529, "band_gap_eV": 0.0, "magnetic_order": "none"}, "measured": ["Measured at an unlisted temperature: a = 5.096 Å and c = 8.304 Å (Zeitschrift für Kristallographie 101, 78, 1939; COD 1010452). Cells that old were often given in kX units, and so may be 0.2% too short. The relaxed volume is 4.7% smaller. In the measured cell, the relaxed fractional coordinates put every atom within 0.05 Å of its measured place."], "notes_on_the_results": {"notes": ["Relaxed TiNi₃: space group P6_3/mmc, 16 atoms in the primitive cell, 11.13 Å³ per atom, 8.35 g/cm³", "Neighbours: Ti1 has 12 Ni (6 at 2.51 and 6 at 2.53 Å) [cuboctahedron]. Ti2 has 12 Ni at 2.51 Å [anticuboctahedron]. Ni1 has 8 Ni (4 at 2.49 and 4 at 2.51 Å) and 4 Ti at 2.51 Å [cuboctahedron]. Ni2 has 8 Ni (2 at 2.44, 4 at 2.49 and 2 at 2.58 Å) and 4 Ti (2 at 2.51 and 2 at 2.53 Å) [anticuboctahedron]. The shortest Ti–Ti distance is 3.54 Å.", "Formation energy: −0.529 eV per atom, from ω-Ti (space group P6/mmm; revPBE+D3 puts this form 19 meV per atom lower than hcp Ti) and ferromagnetic fcc Ni (space group Fm-3m).", "Magnetism: no moments. No lower state came from starting with parallel spins.", "Band gap (revPBE+D3): none, as the valence and conduction bands overlap, by at least 0.61 eV. The density of states at the Fermi level, averaged over about 0.1 eV, is 0.19 per eV per atom."]}, "run_times": {"this_calculation": ["revPBE+D3 single point, 5 runs (16 atoms): from 12 s (245 k-points, light settings) to 28 s (600 k-points) on 4 vCPUs (Intel Xeon), summing to 94 s.", "revPBE+D3 relaxation (16 atoms, 320 k-points, 6 steps): 9 s on 16 vCPUs (Intel Xeon).", "revPBE+D3 single point with band energies, 2 runs (16 atoms, 320 k-points): 13 s (bands at 125 k-points) and 14 s (bands at 328 k-points) on 16 vCPUs.", "revPBE+D3 single point with band energies, 2 runs (16 atoms, 320 k-points): 14 s (bands at 16 k-points) and 15 s (bands at 30 k-points) on 4 vCPUs (Intel Xeon).", "s-dftd3, D3 dispersion energies at several volumes (16 atoms): 1 s on 4 vCPUs (AMD EPYC).", "Together these used 18 vCPU-minutes."]}}